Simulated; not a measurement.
{"formula": "LaFeO3", "space_group": "Pnma", "property": "relaxed structure and ground state", "method": {"name": "optB88-vdW", "program": "VASP 6.6.1", "in_general": "The crystal is relaxed with density functional theory in VASP, a plane-wave PAW code, using optB88-vdW, a nonlocal van der Waals functional, with spin. DFT starts from a learned potential's guess (PET-MAD or PET-OMat) where that lies near the starting structure, and from the starting structure too where the guess goes far. A few collinear magnetic orders are tried wherever a moment survives, and the relaxation keeps the starting symmetry unless such an order lowers it. All this is at 0 K, for perfectly ordered crystals, without zero-point energy, spin–orbit coupling or a Hubbard U. VASP gives the energies, forces and stresses, and our own optimiser moves the atoms and the cell, with the stress corrected for the finite cutoff.", "caveats": ["This functional's exchange is a GGA's, which makes a magnetic insulator's gap far too narrow, or closes it. In our test rev-vdW-DF2 gave NiCl₂ 1.0 eV, where HSE06 gave 4.2.", "The ground state's runs didn't search the filling of the open d or f shell, so a state of lower energy, perhaps with a gap, may have been missed."]}, "notes": ["This functional's exchange is a GGA's, which makes a magnetic insulator's gap far too narrow, or closes it. In our test rev-vdW-DF2 gave NiCl₂ 1.0 eV, where HSE06 gave 4.2."], "values": {"volume_Å3_per_atom": 11.61, "density_g_per_cm3": 6.94, "formation_energy_eV_per_atom": -2.677, "band_gap_eV": 0.0, "magnetic_order": "ferromagnetic", "net_spin_moment_μB_per_formula_unit": 3.08, "largest_atomic_spin_moment_μB": 2.56}, "structure": {"cell": {"a": 5.463, "b": 7.729, "c": 5.5}, "sites": [["La", "4c", 0.0205, 0.25, 0.4965], ["Fe", "4a", 0, 0, 0], ["O", "4c", 0.4957, 0.25, 0.5576], ["O", "8d", 0.2274, 0.5305, 0.7277]], "relaxed_in": "optB88-vdW", "starting_structure": "a measured one from the Crystallography Open Database", "before_relaxation": {"space_group": "Pnma", "cell": {"a": 5.565, "b": 7.852, "c": 5.555}, "sites": [["La", "4c", 0.0289, 0.25, 0.4933], ["Fe", "4a", 0, 0, 0], ["O", "4c", 0.486, 0.25, 0.5741], ["O", "8d", 0.2173, 0.5394, 0.7182]]}}, "measured": ["Measured at 275 K: a = 5.565 Å, b = 7.852 Å and c = 5.555 Å (Dixon et al., Journal of Solid State Chemistry, 2015; COD 1561805). The relaxed volume is 4.3% smaller. In the measured cell, the relaxed fractional coordinates put every atom within 0.11 Å of its measured place."], "notes_on_the_results": {"notes": ["Relaxed LaFeO₃: space group Pnma, 20 atoms in the primitive cell, 11.61 Å³ per atom, 6.94 g/cm³", "Neighbours: La has 12 O at 2.46 to 3.09 Å [distorted LaO₁₂ cuboctahedron]. Fe has 6 O at 1.96 Å [FeO₆ octahedron]. O1 has 2 Fe at 1.96 Å (161° apart) and 4 La at 2.46 to 3.05 Å. O2 has 2 Fe at 1.96 Å (163° apart) and 4 La (3 at 2.50 to 2.76 and 1 at 3.09 Å). The shortest La–Fe distance is 3.25 Å, La–La 3.85 Å and Fe–Fe 3.86 Å.", "Formation energy: −2.677 eV per atom, from double hcp La (space group P6_3/mmc), ferromagnetic bcc Fe (space group Im-3m) and O₂ molecules.", "Magnetism: ferromagnetic, with a net moment of 3.08 μB per formula unit (μ₀M = 0.618 T). The pairs that O bridges at over 140° are Fe–O–Fe at 3.87 Å (161 to 163°). The moments within atomic spheres, whose radii are about 0.4 of each atom's shortest bond and so grow with it, are Fe 2.56, O1 0.09, O2 0.09 μB.", "This is the lowest state found from 23 collinear starts. On the structure relaxed from parallel spins, rougher runs with fewer k-points give the states these energies in meV per Fe, by the share of Fe–Fe pairs that are opposed: parallel, 0; 1/6 at 3.87 Å and 2/5 at 5.47 Å, +41; 1/6 at 3.87 Å and 3/10 at 5.47 Å, +42; 1/3 at 3.87 Å and 2/5 at 5.47 Å, +56; all at 3.87 Å and none at 5.47 Å (3.5 μB on Fe), +102. With each relaxed and with the full k-points, the best other state lies 29 meV per Fe higher. The best other state turns over less often than the simplest orders do, as with two layers up and two down, or unevenly, as with one spin in four. The lowest of those simplest orders lies at +91 meV per Fe in the rougher runs. The list leaves out further states, from +58 up.", "Band gap (optB88-vdW): none, so it is a metal. The density of states at the Fermi level, averaged over about 0.1 eV, is 0.56 per eV per atom. Its spin polarisation is 62%, in favour of the minority spin."]}, "run_times": {"this_calculation": ["VASP, optB88-vdW single point, 34 runs: from 78 s (20 atoms, 72 k-points, light settings) to 2.4 h (40 atoms, 32 k-points, spin-polarised, light settings) on 32 vCPUs, summing to 16 h.", "The learned potential PET-OMat, finite-difference Hessian to precondition DFT's relaxation, 5 runs: from 8 s (20 atoms) to 12 s (40 atoms) on 4 vCPUs (Intel Xeon), summing to 52 s.", "VASP, optB88-vdW relaxation, 6 runs (spin-polarised): from 31 min (20 atoms, 90 k-points, 7 steps) to 2.5 h (40 atoms, 54 k-points, 9 steps) on 32 vCPUs, summing to 8.4 h.", "VASP, optB88-vdW single point with band energies (20 atoms, 200 k-points, bands at 116 k-points, spin-polarised): 21 min on 32 vCPUs (AMD EPYC).", "Together these used 794 vCPU-hours."]}}